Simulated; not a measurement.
{"formula": "K3Na3N2O8", "space_group": "Pbcn", "property": "effective masses", "method": {"name": "r²SCAN without spin–orbit coupling or phonons, as the bare bands' conductivity masses, averaged over each edge's carriers at 300 K", "program": "The DFT code and BoltzTraP2 26.3.1", "known_error": "We have no test on bands as narrow as its holes', whose masses depend strongly on the functional, and whose real carriers often hop as small polarons, while in our tests the electrons' masses of 12 semiconductors were 8% off HSE06's."}, "notes": ["A carrier's mass is the harmonic mean over directions.", "The distance to the next band is the least at one k-point, among the states within 0.1 eV of the edge.", "The remaining notes are on the crystal's structure and ground state.", "The gap in r²SCAN is typically 20 to 30% too narrow, by our tests."], "structure": {"cell": {"a": 7.253, "b": 16.022, "c": 6.976}, "sites": [["K", "4c", 0, 0.0103, 0.25], ["K", "8d", 0.2081, 0.3674, 0.0865], ["Na", "4c", 0, 0.2077, 0.25], ["Na", "4c", 0, 0.5302, 0.25], ["Na", "4c", 0, 0.7424, 0.25], ["N", "8d", 0.2399, 0.3696, 0.5177], ["O", "8d", 0.0785, 0.1348, 0.9599], ["O", "8d", 0.1444, 0.3016, 0.4488], ["O", "8d", 0.1625, 0.4434, 0.4514], ["O", "8d", 0.2307, 0.3688, 0.7166]], "relaxed_in": "r²SCAN", "starting_structure": "a calculated one from the Materials Project"}, "values": {"electron_mass_mₑ": 0.52, "electron_masses_by_direction_mₑ": {"along b": 0.46, "along a": 0.55, "along c": 0.56}, "electron_density_of_states_mass_mₑ": 0.51, "effective_density_of_conduction_states_at_300_K_per_cm3": 9.2e+18, "conduction_bottom_at": "Γ", "distance_to_the_next_conduction_band_eV": 0.54, "hole_mass_mₑ": 12, "hole_masses_by_direction_mₑ": {"along a": 11, "along b": 12, "along c": 14}, "hole_density_of_states_mass_mₑ": 11, "effective_density_of_valence_states_at_300_K_per_cm3": 9.2e+20, "valence_top_at": "Γ", "distance_to_the_next_valence_band_eV": 0.0}, "ground_state": {"method": "r²SCAN", "program": "dft", "energy_above_hull_meV_per_atom": 0, "magnetic_order": "none"}, "run_times": {"this_property": ["r²SCAN single point with band energies, 7 runs (64 atoms, 18 k-points): from 11 s (bands at 1 k-point) to 4.0 min (bands at 320 k-points) on 16 vCPUs (AMD EPYC), summing to 11 min.", "BoltzTraP2, band interpolation and Boltzmann transport (64 atoms, 26 bands, 294 irreducible k-points): 11 s on 4 vCPUs (AMD EPYC).", "Together these used 2.8 vCPU-hours."]}}